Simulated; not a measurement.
{"formula": "ScGa3N4", "space_group": "Cm", "property": "point defect", "of": {"defect": "Mg on Ga's site", "site": ["Ga", "2a", 0.2433, 0, 0.9038]}, "method": {"name": "HSE06 supercell at one k-point, with the atoms relaxed from where r²SCAN left them after a search in PBEsol, and corrected for its size, with r²SCAN's changes of energy in a larger supercell of 144 atoms", "program": "VASP 6.6.1, with our DFT code for the band gap and the permittivities, and pydefect 0.10.1 for the correction", "known_error": "Only two deep acceptors' levels were checked, which were 0.06 and 0.13 eV deeper than measured; it binds localised holes less deeply than our study in r²SCAN, by up to 2 eV in the widest gaps; those tests had no larger supercell and no relaxation in the hybrid."}, "notes": ["This Mg has no valence electron left to give once the defect's charge is −1, so at +3 the further holes are on the host's atoms, some of which may have formed a new bond. Only the nearest neighbours are listed, so longer bonds may be left out. An element's sites are numbered in the order in which the structure lists them.", "The remaining notes are on the crystal's structure and ground state.", "The gap in r²SCAN is typically 20 to 30% too narrow, by our tests."], "caution": "Some of these results are doubtful; see the notes after them.", "values": {"host_band_gap_eV": 3.39, "stable_charges": null, "transition_levels": [{"charges": "+3/+2", "above_valence_band_eV": 0.1, "below_conduction_band_eV": 3.29}, {"charges": "+2/0", "above_valence_band_eV": null, "below_conduction_band_eV": null}, {"charges": "0/-1", "above_valence_band_eV": 0.47, "below_conduction_band_eV": 2.91}], "capture_of_a_carrier": {"charge_before": 0, "captures": "electron", "zero_phonon_line_eV": 2.91, "relaxation_energy_eV": 0.64, "mean_phonon_energy_meV": 60, "huang_rhys_factor": 10.6, "classical_barrier_to_nonradiative_capture_eV": 2.03, "emission_peak_if_radiative_eV": 2.28, "emission_width_at_300_K_eV": 0.51}}, "structure": {"cell": {"a": 11.922, "b": 3.263, "c": 5.664, "beta": 118.33}, "sites": [["Sc", "2a", 0, 0, 0], ["Ga", "2a", 0.2433, 0, 0.9038], ["Ga", "2a", 0.4974, 0, 0.4916], ["Ga", "2a", 0.7493, 0, 0.4161], ["N", "2a", 0.057, 0, 0.7067], ["N", "2a", 0.3067, 0, 0.3015], ["N", "2a", 0.5645, 0, 0.242], ["N", "2a", 0.8014, 0, 0.8011]], "relaxed_in": "r²SCAN", "starting_structure": "an ordered model of a disordered alloy, made by putting other elements into a structure from the Materials Project or the Crystallography Open Database and relaxing it with the learned potential PET-OMat"}, "ground_state": {"method": "r²SCAN", "program": "our DFT code", "energy_above_hull_meV_per_atom": 135, "magnetic_order": "none"}, "notes_on_the_results": {"notes": ["Charges from +3 to −1 were calculated, in a supercell of 72 atoms whose images lie 9.8 Å apart. There, at one mean-value k-point, away from Γ, VASP relaxed 75 defect structures with PBEsol, and then, with r²SCAN, the best at each charge that the defect held. A relaxation stops, often at its first step in the second functional, once it is predicted to gain under 4 meV more in the first or 8 meV in the second, and that gain is counted. One that runs out of steps may have up to 50 meV left. The size correction (after Kumagai and Oba) uses a static permittivity of 10.5 to 11.8 by axis. Each of three sites of Ga had its own search through the charges. The numbers here are for the site Ga1, on which the defect costs least in r²SCAN, to within 0.05 eV, at a charge of 0.", "VASP then relaxed the perfect cell and six of the defect's structures in HSE06, on the same lattice. The perfect cell's atoms moved by up to 0.01 Å, which gained 0.01 eV, and the defect's structures were given the same moves beforehand. The valence-band top is the perfect cell's highest level, moved by r²SCAN's step from its k-point to the true top, and the gap of 3.4 eV is HSE06's by our DFT code.", "The study in r²SCAN has these doubts. The closed shell at a charge of +1 came out unstable beside a stable open one, from whose structure it wasn't started. So a lower form or spin of it may have been missed, and its energy and levels aren't settled. The hybrid started only from its structures, so a level beside a charge of +1 isn't settled here either.", "With r²SCAN, VASP also relaxed the states that are stable or nearly so in a larger supercell, of 144 atoms whose images lie 12.4 Å apart, and corrected them likewise. That changed their energies by −0.02 eV at +2, −0.01 eV at +1, +0.01 eV at 0 and −0.01 eV at −1. HSE06 wasn't run in that cell, and its energies at those charges are given the same changes.", "As the Fermi level rises through the gap, the defect's charge seems to go from +3 to +2, then 0, then −1. (+3/+2) lies 0.10 eV above the valence-band top and 3.29 eV below the conduction-band bottom. (+2/0) isn't settled, and came out 0.15 eV above the valence-band top and 3.24 eV below the conduction-band bottom. It takes more than one electron at once (negative U), and there the charge +1 lies 0.72 eV higher. (0/−1) lies 0.47 eV above the valence-band top and 2.91 eV below the conduction-band bottom.", "Counting from the valence-band top, the study from r²SCAN's energies, in the same gap, has (+2/0) unsettled at 0.06 eV; (0/−1) at 0.62 eV. That study's energy at a charge of 0 isn't plain r²SCAN's, whose self-interaction tends to spread a carrier. The trapped hole's energy is taken from its orbital, as calculated in the same structure without that carrier. Not all of that study's levels are settled.", "At a charge of −1, it has 4 N at 2.07 to 2.11 Å, where Ga had 4 N at 1.96 to 2.01 Å. At a charge of 0, with one unpaired electron and 62% of the atoms' spin on one N, it has 4 N at 2.04 to 2.20 Å, where Ga had 4 N at 1.96 to 2.01 Å. At a charge of +2, with one unpaired electron and 60% of the atoms' spin on one N, it has 4 N at 1.96 to 2.08 Å, where Ga had 4 N at 1.96 to 2.01 Å, and lies 0.6 Å off the site, and one N atom has moved 1.2 Å off its site. At a charge of +3, it has 4 N at 1.95 to 2.07 Å, where Ga had 4 N at 1.96 to 2.01 Å, and lies 0.7 Å off the site, and one N atom has moved 1.2 Å off its site.", "The defect's own relaxation in HSE06 gained 0.11 eV at +3, 0.02 eV at +2, 0.03 eV at +1, 0.15 eV at 0 and 0.01 eV at −1. With self-interaction taken out, the study in r²SCAN traps a hole 0.62 eV from the valence-band top, at a charge of 0. Methods can differ by half an eV or more on such a carrier, even on one structure.", "At a charge of 0 the defect can capture an electron from the conduction-band bottom, which frees 2.91 eV. The atoms then move, by 1.7 amu^½ Å in mass-weighted distance, and give 0.64 eV to phonons, so the emission peaks at 2.28 eV. Of that relaxation, 0.14 eV is the correction for the cell's size, mostly for the ions' polarisation beyond it. The motion and its forces are only those within the cell. By the forces that set off that motion, the phonons' mean energy is 60 meV, and so the Huang–Rhys factor is 11. That makes the band 0.46 eV wide at half its height in the cold, and 0.51 eV at 300 K. The two states' parabolas cross 2.0 eV up, which is the classical barrier to capture without light. Any error in HSE06's gap passes into these energies. Stiff modes rule the phonons' mean energy, so the Huang–Rhys factor is a lower bound. In our one test, HSE06 put the emission of C in GaN 0.6 eV too low.", "That near the valence-band top, and at so high a charge, (+3/+2) and (+2/0) may not lie in the gap at all, given the error of the correction for the cell's size.", "The levels on the other sites are only for information, and are from r²SCAN's energies in the first supercell, counted from HSE06's valence-band top. On Ga3 it costs 0.01 eV more in mid-gap, and has (+3/0) unsettled at 0.18 eV; (0/−1) at 0.59 eV. On Ga2 it costs 0.05 eV more in mid-gap, and has (+3/0) unsettled at 0.22 eV; (0/−1) at 0.63 eV.", "HSE06 often makes so wide a gap too narrow, by a few tenths of an eV or, in the widest, by over 2 eV, so levels may lie further from one edge or both than is given, and one just inside the true gap may be missed."]}, "run_times": {"this_property": ["Our DFT code, r²SCAN single point (8 atoms, 96 k-points): 5 s on 4 vCPUs (Intel Xeon 6975P-C).", "Our DFT code, HSE06 single point with band energies (8 atoms, 108 k-points, bands at 4 k-points): 42 s on 16 vCPUs (AMD EPYC).", "Our DFT code, r²SCAN single point with band energies (8 atoms, 225 k-points, bands at 4 k-points): 8 s on 4 vCPUs (AMD EPYC 9R45).", "Our DFT code, r²SCAN DFPT Γ-point phonons, permittivity and Born charges with their ground state (8 atoms, 160 k-points, further k-points of its own for the field's response): 17 s on 16 vCPUs (AMD EPYC).", "pydefect, finite-size charge corrections, 105 runs: 2 to 4 s each on 4 vCPUs, summing to 4.0 min.", "Its runs, timed or not, include those on the perfect crystal, and the semilocal search for the defect's structures."]}}